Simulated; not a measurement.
{"formula": "Ca3Ni8Zn", "space_group": "R3m", "property": "magnetic moments under pressure", "method": {"name": "r²SCAN, from cells of slightly less and more volume with the shape and atoms relaxed, at 0 K", "program": "dft", "known_error": "In our tests of r²SCAN on three strongly magnetic metals, the net moment's fall with pressure was within 12% of the measured one in two of them, but three times too small in YFe₂, and in 29 crystals whose d ln m/d ln V was 1 or more, another meta-GGA found no magnetic order in half, and typically differed by a factor of two in the rest."}, "caution": "The crystal's structure or ground state is in some doubt; see the notes after the results.", "values": {"log_moment_slope_with_log_volume": 2.28, "hydrostatic_bulk_modulus_GPa": 112}, "structure": {"cell": {"a": 4.932, "c": 24.246}, "sites": [["Ca", "3a", 0, 0, 0], ["Ca", "3a", 0, 0, 0.1278], ["Ca", "3a", 0, 0, 0.5082], ["Ni", "3a", 0, 0, 0.3149], ["Ni", "3a", 0, 0, 0.8157], ["Ni", "9b", 0.1656, 0.8344, 0.9017], ["Ni", "9b", 0.1699, 0.8301, 0.396], ["Zn", "3a", 0, 0, 0.6302]], "relaxed_in": "r²SCAN", "starting_structure": "a calculated one from the Alexandria database"}, "ground_state": {"method": "r²SCAN", "program": "dft", "energy_above_hull_meV_per_atom": 45, "magnetic_order": "ferromagnetic", "kind_of_order_is_decided_in_this_method": false}, "notes_on_the_results": {"notes": ["With 2% less and more volume (steps of 0.02 in ln V), and the shape and atoms relaxed, in the same magnetic order, the pressure changes by +2.33 and −2.13 GPa, which is a bulk modulus of 112 GPa. Each 1% of volume changes a by 0.34% and c by 0.32%.", "The integral of the spin density's size, which is 0.25 μB per atom, changes by −4.81% when squeezed and by +4.32% when stretched, so d ln m/d ln V is 2.28. The net moment changes by −0.071 and +0.062 μB per formula unit.", "The remaining notes are on the crystal's structure and ground state.", "The magnetic order is undecided, since the lowest states are too close to rank with confidence. DFT often gives a metal weak moments that the real one lacks, so this one's may not be real."]}, "run_times": {"this_property": ["r²SCAN relaxation in a fixed cell, 5 runs (12 atoms, 500 k-points, spin-polarised): from 51 s (2 steps) to 92 s (4 steps) on 16 vCPUs (Intel Xeon), summing to 5.7 min."]}}